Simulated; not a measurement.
{"property": "adsorption energy", "adsorbate": "O", "adsorbate_name": "oxygen atom", "adsorbate_formula": "O", "surface": "a free monolayer of MoSe₂", "series": ["Adsorption of single atoms on a free monolayer of MoSe₂, changing the element", "Adsorption of OHx on a free monolayer of MoSe₂, changing the number of H", "Adsorption of O on layered materials, changing the material"], "definition": "The energy of the slab with one adsorbate, less those of the relaxed clean slab and the free adsorbate, so that a negative one means binding. It has no zero-point, thermal or spin–orbit term.", "method": "Plane-wave PAW DFT, with a dipole correction and Gaussian smearing of 0.01 eV, extrapolated to none. r²SCAN+rVV10 relaxed the slabs at a cutoff of 570 eV with a shifted 2×2 mesh. rev-vdW-DF2, RPBE-D3, HSE06-D3 and ωB97M-V are self-consistent single points on those structures, at 510 eV (570 for ωB97M-V). D3 is the dftd3 library's, with zero damping for RPBE and Becke–Johnson damping for HSE06. The free adsorbate is in a box, at Γ. The DFT code's cutoffs are the middle of a smooth edge, and its single points have its search for lower electronic states. The slab's runs have no spin, and that with the adsorbate was tested for a magnetic state.", "slab": "The sheet has the bulk crystal's lattice, and one atom is held so that it can't drift. Its cell has 32 Se and 16 Mo, and one adsorbate on one side, which is 0.66 per nm².", "search": "The learned potential PET-MAD with D3 proposed poses from 64 starts and 8 further moves. DFT took a few steps in 10 trials, starting with 0 or 2 unpaired electrons, and went on to relax 3. The search didn't look for reactions with the surface or for sites beneath it, which may lie lower. Starts were put in contact, so a barrier may lie between the gas and a structure here.", "known_errors": "Against 9 measured energies of hydrocarbons, N₂ and CO on graphite or graphene, r²SCAN+rVV10 passed our check. It missed them by 0.01 eV on average (3% of their mean), and changes between like cases by 0.02 eV (7%). The other methods' errors in the energies were 6% in rev-vdW-DF2 and 6% in RPBE-D3. None of those adsorbates was a radical or a reactive fragment, so this case counts as unchecked. In 76 adsorptions of molecules on silicon and, less often, its oxide and nitride, mostly weak ones, the mean differences from our values corrected to CCSD(T) were 8% (0.05 eV) for r²SCAN+rVV10, 10% for rev-vdW-DF2, 12% for ωB97M-V, 15% for RPBE-D3 and 17% for HSE06-D3. In 70 random cases, two searches that were at least as thorough as this one differed by over 0.05 eV in five (by up to 1.2 eV, or about 50%), and in a sixth only one of them found a minimum with the molecule whole. So a lower structure is missed in a few per cent or more. In 25 cases, 1.3 to 2 times the area moved the energy by 0.02 eV on average (1%), and 0.19 at most. In 27 cases on nine crystalline faces, a slab half as thick again moved it by 0.01 eV on average (1%) and 0.08 at most, but on rutile TiO₂(110) the thickness moved it by up to 0.3 eV (12%).", "adsorption_energy_eV": {"r²SCAN+rVV10": -2.74, "rev-vdW-DF2": -3.13, "RPBE-D3": -2.28, "HSE06-D3": -2.29, "ωB97M-V": -2.38}, "the_same_from_half_of_O2_eV": {"r²SCAN+rVV10": 0.09, "rev-vdW-DF2": -0.05, "RPBE-D3": 0.61, "HSE06-D3": 0.43, "ωB97M-V": 0.3}, "in_r²SCAN+rVV10": {"geometry": {"about": "A bond here is a distance within 0.4 Å of the sum of two covalent radii, or 0.3 Å with H.", "binding": "It is bonded to 3 Mo of the surface.", "bonds_to_the_surface": {"adsorbate O to surface Mo (which had bonds to 6 Se)": {"ang": [1.98, 1.98, 1.98], "bond_index_ICOBI": [0.55, 0.55, 0.55]}}, "height_of_its_lowest_O_over_the_outermost_Se_ang": -1.68, "largest_move_in_the_slab_but_for_H_ang": {"Se": 0.25}, "shortest_distance_to_its_periodic_images_ang": 13.22}, "parts_of_the_energy_eV": {"straining_the_slab": 0.8, "joining_the_two_in_those_shapes": -3.54}, "rVV10's_term_within_the_whole_eV": -0.14, "bader_charges_e": {"net_on_the_adsorbate's_atoms": -1.13, "at_its_closest_bonds_before_and_after": {"surface Mo (which had bonds to 6 Se)": [1.08, 1.34]}}, "shift_of_the_vacuum_level_on_adsorption_eV": 0.0, "moments_muB": {"free_adsorbate": 2.0, "clean_slab": 0.0, "slab_with_the_adsorbate": 0.0, "of_which_on_the_adsorbate_by_hirshfeld": 0.0}, "vibrations": {"about": "Harmonic and unscaled. The slab is fixed but for atoms bonded to the adsorbate (unless 6.5 or more times as heavy as their partner), so some modes are partly the slab's. The zero-point change is with all of it fixed. The adsorbed list has only modes with over 12% of their kinetic energy on the adsorbate. Modes against the surface are rough, and those under 100 cm⁻¹ aren't listed.", "adsorbed_per_cm": [716, 715], "change_of_zero_point_energy_on_adsorption_eV": 0.11}, "other_relaxed_structures": [{"binding": "It is bonded to 1 Se of the surface.", "closest_bonds": ["adsorbate O to surface Se (which had bonds to 3 Mo), 1.65 Å"], "energy_from_the_same_zero_eV": -2.51}, {"binding": "It has become OSe (with Se from the slab, bonded to the surface's Mo). Within the slab 3 Mo–Se bonds opened.", "energy_from_the_same_zero_eV": -2.2}], "structure": {"about": "In Å, from the slab's nearest atom, with z along the outward normal.", "cell_ang": [[13.222, 0.0, 0.0], [-6.611, 11.45, 0.0], [0.0, 0.0, 20.0]], "adsorbate": ["O -1.71 0.99 0.00"], "nearest_atoms_of_the_slab": ["Mo 0.00 0.00 0.00", "Mo -1.72 2.97 0.00", "Mo -3.43 0.00 0.00", "Se -3.48 2.01 -1.70", "Se -1.72 -1.05 -1.70", "Se 0.05 2.01 1.70", "Se -3.48 2.01 1.70", "Se 0.05 2.01 -1.71", "Se -1.72 -1.05 1.70", "Mo 1.64 2.93 0.00", "Mo -5.07 2.93 0.00", "Mo -1.72 -2.89 0.00"]}}, "orbital_levels_from_the_vacuum_eV": {"about": "A thin slab's edges differ from a thick crystal's, and may be those of either face. An empty level within 1.2 eV of the vacuum is left out.", "r²SCAN+rVV10": {"clean_slab_over_the_whole_zone": {"highest_filled": -5.58, "lowest_empty": -4.02}, "free_adsorbate": {"highest_filled": -7.89, "lowest_empty": -5.43}, "with_the_adsorbate_on_the_mesh": {"highest_filled": -5.51, "lowest_empty": -4.08, "shares_of_those_on_the_adsorbate": [0.28, 0.03]}}, "HSE06": {"clean_slab_over_the_whole_zone": {"highest_filled": -5.73, "lowest_empty": -3.82}, "free_adsorbate": {"highest_filled": -9.06, "lowest_empty": -4.72}, "with_the_adsorbate_on_the_mesh": {"highest_filled": -5.84, "lowest_empty": -3.83, "shares_of_those_on_the_adsorbate": [0.24, 0.02]}}}, "runs_below": "They are those on the slab with its adsorbate, and any that ran out of memory. The references' had like inputs, and are left out with their warnings. The first steps were stopped after six on purpose, which the DFT code can call a failure.", "run_times": ["search for poses with the learned potential PET-MAD-S 1.6.0 and D3 (49 atoms): 237 s on 16 vCPUs (AMD EPYC).", "r²SCAN+rVV10 first steps from several poses in the DFT code, 3 runs (49 atoms): 470 to 1,092 s each on 8 vCPUs (AMD EPYC).", "r²SCAN+rVV10 forces at displaced structures, for vibrations, in the DFT code (49 atoms): 1,288 s on 8 vCPUs (AMD EPYC).", "r²SCAN+rVV10 single point, 3 runs (49 atoms): 818 to 1,365 s each on 8 vCPUs (AMD EPYC).", "rev-vdW-DF2 and RPBE single points (49 atoms): 76 s on 8 vCPUs (AMD EPYC).", "HSE06 single point (49 atoms): 21 s on one H200.", "ωB97M-V single point (49 atoms): 55 s on one H200."]}